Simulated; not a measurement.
{"formula": "Al3CrO6", "space_group": "R3", "property": "relaxed structure and formation energy", "method": {"name": "r²SCAN+U (U = 1 eV on Cr)", "program": "dft", "known_error": "On oxides and halides with a U in our tests, it missed measured formation enthalpies by 0.03 eV per atom and volumes by 1% on average. Its competing phases and elements may have used any of our builds. Put on one zero, their energies agreed within 0.13 meV per atom in nine of ten, but about one magnetic run in fifty ended in another state."}, "notes": ["A learned potential took the relaxation's first steps, and DFT finished it. No distortion of lower symmetry was looked for, except any that an order of spins or orbitals brings, so the crystal may be unstable against one.", "The hull is built from a list of measured and predicted phases of these elements, in the same method. Most of those were relaxed by a learned potential and then loosely by DFT, which in a few left the potential's cell as it was.", "The energies of the metals with a U, and of O₂, F₂ and Cl₂, each have a shift that is fitted to measured formation enthalpies.", "A label such as Al1 counts that element's sites, in the structure's order.", "The formation energy is relative to fcc Al, Cr's fitted energy and O₂'s fitted energy.", "The relaxed crystal is itself among the listed phases, one from the Materials Project.", "Its gap is called direct or indirect in the zone of the magnetic cell, which is twice as large as the crystal's primitive cell and folds its bands.", "In our tests on oxides, the gap in r²SCAN with a U missed measured ones by 0.5 eV on average, and was about as often too wide as too narrow.", "r²SCAN+U can choose the wrong magnetic order, or give one to a crystal that really has none."], "structure": {"cell": {"a": 4.823, "c": 13.136}, "sites": [["Al", "3a", 0, 0, 0], ["Al", "3a", 0, 0, 0.2021], ["Al", "3a", 0, 0, 0.4986], ["Cr", "3a", 0, 0, 0.7007], ["O", "9b", 0.0039, 0.6901, 0.5993], ["O", "9b", 0.0147, 0.3066, 0.1021]], "relaxed_in": "r²SCAN+U (U = 1 eV on Cr)", "before_relaxation": {"source": "a calculated one from the Materials Project", "space_group": "R3", "cell": {"a": 4.819, "c": 13.122}, "sites": [["Al", "3a", 0, 0, 0], ["Al", "3a", 0, 0, 0.2022], ["Al", "3a", 0, 0, 0.4987], ["Cr", "3a", 0, 0, 0.7007], ["O", "9b", 0.0039, 0.6897, 0.5992], ["O", "9b", 0.0147, 0.3064, 0.1021]]}}, "values": {"formation_energy_eV_per_atom": -3.126, "energy_above_hull_meV_per_atom": 16, "band_gap_eV": 4.05, "gap_is_direct": false, "least_direct_gap_eV": 4.08, "density_g_per_cm3": 4.31, "volume_Å3_per_atom": 8.82, "magnetic_order": "antiferromagnetic", "kind_of_order_is_decided_in_this_method": true, "net_moment_μB_per_formula_unit": 0.0, "dimensions_of_bonding": 3, "is_polar": true, "nearest_neighbours_Å": {"Al–O": 1.84, "Cr–O": 1.96}, "neighbours": {"Al1": "6 O (3 at 1.87 and 3 at 1.97 Å) [AlO₆ octahedron, angles 79 to 99°]", "Al2": "6 O (3 at 1.87 and 3 at 1.95 Å) [AlO₆ octahedron, angles 80 to 102°]", "Al3": "6 O (3 at 1.84 and 3 at 2.00 Å) [AlO₆ octahedron, angles 81 to 101°]", "Cr": "6 O (3 at 1.96 and 3 at 2.01 Å) [CrO₆ octahedron, angles 81 to 101°]", "O1": "3 Al (2 at 1.87 and 1 at 2.00 Å) and 1 Cr at 2.01 Å", "O2": "3 Al (1 at 1.84, 1 at 1.95 and 1 at 1.97 Å) and 1 Cr at 1.96 Å"}, "shortest_distances_of_other_pairs_Å": {"Al–Al": 2.66, "Al–Cr": 2.66}, "lowest_mixture_of_other_formulas": [{"formula": "Al2O3", "space_group": "R-3c", "share_of_atoms": 0.75, "formation_energy_eV_per_atom": -3.397, "structure_is_from": "the Materials Project"}, {"formula": "Cr2O3", "space_group": "R-3c", "share_of_atoms": 0.25, "formation_energy_eV_per_atom": -2.375, "structure_is_from": "the Materials Project"}], "energy_above_that_mixture_meV_per_atom": 16}, "notes_on_the_results": {"notes": ["Through its 6 O, Al1 shares a face with 1 Al, edges with 3 Cr, and corners with 9 Al (Al–O–Al 122 to 135°). Through its 6 O, Al2 shares a face with 1 Al, edges with 3 Al, and corners with 3 Al (Al–O–Al 122°) and 6 Cr. Through its 6 O, Al3 shares a face with 1 Cr, edges with 3 Al, and corners with 6 Al (Al–O–Al 133 to 135°) and 3 Cr. Through its 6 O, Cr shares a face with 1 Al, edges with 3 Al, and corners with 9 Al.", "Another structure of this formula, one from the Materials Project in space group Pc, is level with the crystal, and has nearly the same volume.", "Occupations of the d shells' natural orbitals, out of 1 for each spin, with U = 1 eV on Cr: Cr, majority 0.99 × 3, 0.31 × 2 and minority 0.24 × 2, 0.09, 0.08 × 2."]}, "run_times": {"relaxation_and_ground_state": ["r²SCAN+U single point, 7 runs: from 4 s (10 atoms, 4×4×4 k-mesh, light settings) to 16 s (20 atoms, 32 k-points, spin-polarised, light settings) on 4 vCPUs, summing to 65 s.", "r²SCAN+U single point (20 atoms, 224 k-points, spin-polarised): 22 s on 16 vCPUs (AMD EPYC).", "r²SCAN+U relaxation (10 atoms, 100 k-points, spin-polarised, 5 steps): 10 s on 4 vCPUs (Intel Xeon 6975P-C).", "r²SCAN+U single point with band energies (20 atoms, 224 k-points, bands at 179 k-points, spin-polarised): 52 s on 16 vCPUs (AMD EPYC).", "r²SCAN+U single point with band energies (20 atoms, 224 k-points, bands at 30 k-points, spin-polarised): 55 s on 4 vCPUs (Intel Xeon 6975P-C).", "Together these used 28 vCPU-minutes."]}}